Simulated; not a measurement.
{"formula": "InI", "space_group": "Cmcm", "property": "the electronic and static permittivities, Born charges and optical vibrations at Γ", "method": {"name": "a repeat of the dielectric response, starting from the crystal as relaxed in r²SCAN+rVV10", "program": "VASP 6.6.1", "run_in": "r²SCAN+rVV10", "the_first_calculation_was_run_in": "r²SCAN+rVV10", "as_run": ["VASP calculated the response to a field from finite fields, and the vibrations at Γ from displacements in r²SCAN+rVV10, for the crystal as our DFT code relaxed it."], "by_quantity": ["birefringence: r²SCAN+rVV10, of the electrons alone, at long wavelengths; in size", "refractive index: r²SCAN+rVV10, of the electrons alone, at long wavelengths"], "the_first_calculation_in_general": "Perturbation theory gives the electronic permittivity and, except in most magnets, the Born charges. Where it can't take the ground state's functional, another stands in. Harmonic vibrations give the ions' part. Against measurements, r²SCAN's electronic permittivity was typically 5% off (HSE06's 2%), at worst 31% high or 66% low, and the top frequency 3%. Across 120 crystals, r²SCAN's static permittivity was typically 4% off below 20, and 21% above. Our DFT code gives the electrons' response and force constants. A repeat uses VASP. Our own scripts take slopes where runs give only forces or Berry phases, impose symmetry and sum rules, find the modes, and apply Gonze and Lee's formulas.", "caveats": ["VASP's response to a field is on a fixed k-mesh, and unlike our DFT code's has no test of its own error."]}, "notes": ["VASP calculated the response to a field from finite fields, and the vibrations at Γ from displacements in r²SCAN+rVV10, for the crystal as our DFT code relaxed it.", "VASP's response to a field is on a fixed k-mesh, and unlike our DFT code's has no test of its own error. We set its finite fields up to 2.5 times as strong as those from which VASP warns of tunnelling."], "structure": {"cell": {"a": 4.831, "b": 12.653, "c": 4.711}, "sites": [["In", "4c", 0, 0.0995, 0.25], ["I", "4c", 0, 0.353, 0.25]], "relaxed_in": "r²SCAN+rVV10", "starting_structure": "a measured one from the Crystallography Open Database"}, "values": {"electronic_permittivity": 9.18, "static_permittivity": 43.5, "refractive_index": 3.031, "birefringence": 0.27, "lowest_optical_vibration_at_Γ_in_cm⁻¹": 20, "highest_vibration_at_Γ_without_the_longitudinal_shift_in_cm⁻¹": 89, "highest_vibration_at_Γ_with_the_longitudinal_shift_in_cm⁻¹": 110}, "notes_on_the_results": {"notes": ["Electronic permittivity ε∞, with the ions held: 8.41 along a, 9.10 along b and 10.05 along c, with a mean of 9.18. Well below the gap and above the vibrations, the mean gives a refractive index of 3.031, and the birefringence is 0.270.", "Born charges in e, as means over directions: In +2.61, I −2.61.", "Static permittivity, with the ions free and the cell held: 38.4 along a, 32.0 along b and 60.2 along c, with a mean of 43.5. Of the 34.4 that the ions add to the mean, 16.7 comes from the vibration at 39 cm⁻¹ (kinetic energy 53% In and 47% I), 10.0 from that at 50 cm⁻¹ (53% In and 47% I) and 7.65 from that at 59 cm⁻¹ (53% In and 47% I). The polar vibrations' mean frequency, weighted by what each adds and taken over inverse squares, is 45 cm⁻¹.", "Optical vibrations at Γ, without the longitudinal shift, in cm⁻¹: 20, 39*, 43, 50*, 59*, 60, 69, 69, 89. Those marked * are infrared-active. The lowest one's kinetic energy is 97% In, and the highest one's 53% I and 47% In. With the field that a long polar wave brings, the highest frequency in any direction is 110 cm⁻¹, and that vibration's kinetic energy is 53% In and 47% I."]}, "run_times": {"this_calculation": ["VASP, r²SCAN+rVV10 finite-field permittivity and Born charges with their ground state (4 atoms, 7×7×7 k-mesh): 68 min on 16 vCPUs (AMD EPYC).", "VASP, r²SCAN+rVV10 forces in one displaced cell for Γ phonons, 6 runs (4 atoms, 160 k-points): 47 to 92 s each on 16 vCPUs, summing to 7.0 min.", "Together these used 20 vCPU-hours."]}}